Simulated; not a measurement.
{"formula": "Na3GdI3Br3", "space_group": "R3", "property": "band gap", "method": {"name": "HSE06, without phonons or spin–orbit coupling, but for the values that name the coupling", "program": "dft", "known_error": "In our tests on ten ionic halides to which it gave 4 to 6 eV, HSE06 was 1.1 to 2.6 eV narrower than the measured band gap."}, "notes": ["The least direct gap is taken within one spin.", "HSE06's band edges were sought on its k-mesh, at points where the ground state's bands lie at or near their edges, and where its own levels pointed to a narrower gap. So a place that symmetry doesn't fix is usually taken from those bands, and is only rough.", "That is with the moments along c, and is only an estimate, since a magnet's band edges may be other states in the two methods.", "Coordinates of k are in the reciprocal axes of the conventional cell.", "The remaining notes are on the crystal's structure and ground state.", "r²SCAN+rVV10 can choose the wrong magnetic order, or give one to a crystal that really has none."], "caution": "The crystal's structure or ground state is in some doubt; see the notes after the results.", "structure": {"cell": {"a": 7.54, "c": 20.627}, "sites": [["Na", "3a", 0, 0, 0], ["Na", "3a", 0, 0, 0.1723], ["Na", "3a", 0, 0, 0.4781], ["Gd", "3a", 0, 0, 0.6801], ["I", "9b", 0.0179, 0.668, 0.2537], ["Br", "9b", 0, 0.3611, 0.419]], "relaxed_in": "r²SCAN+rVV10", "starting_structure": "a calculated one, made by putting other elements into a structure from the Materials Project or the Crystallography Open Database and relaxing it with the learned potential PET-OMat"}, "values": {"band_gap_eV": 4.22, "gap_type": "indirect", "valence_top_at": "near k = (0, 0, 0.25)", "conduction_bottom_at": "zone-boundary point k = (0, 0.5, 1)", "least_direct_gap_eV": 4.39, "least_direct_gap_at": "Γ", "band_gap_with_spin_orbit_eV": 3.73}, "ground_state": {"method": "r²SCAN+rVV10", "program": "dft", "energy_above_hull_meV_per_atom": 34, "band_gap_eV": 2.56, "band_gap_with_spin_orbit_eV": 2.06, "magnetic_order": "ferromagnetic", "kind_of_order_is_decided_in_this_method": false}, "notes_on_the_results": {"notes": ["Both edges belong to the majority spin.", "The gap with spin–orbit coupling is HSE06's, less the 0.49 eV that the coupling takes from the gap in r²SCAN+rVV10 on this structure.", "The remaining notes are on the crystal's structure and ground state.", "The magnetic order is undecided, since the lowest states are too close to rank with confidence. The spins lie 7.5 Å or more apart and hardly couple, so they would be paramagnetic at all but the lowest temperatures."]}, "run_times": {"this_property": ["HSE06 single point with band energies (10 atoms, 25 k-points, bands at 5 k-points, spin-polarised): 74 s on 16 vCPUs (Intel Xeon 6975P-C)."]}}